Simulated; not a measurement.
{"formula": "GaSb", "space_group": "F-43m", "property": "self-trapping of a carrier as a small polaron", "of": {"carrier": "electron"}, "method": {"name": "r²SCAN+rVV10 supercell at one k-point, searched from several distortions in PBEsol, with the carrier's self-interaction avoided by taking its energy from an orbital of the distorted, neutral cell and its forces from a run with a twentieth of it", "program": "VASP 6.6.1, with our DFT code for the permittivities", "known_error": "In 34 cases in oxides and halides, of which only three were free holes, it agreed with measurement on whether a carrier traps itself."}, "notes": ["A starting distortion around a single atom was calculated for Ga, and for no other element.", "The values leave out spin–orbit coupling.", "The remaining notes are on the crystal's structure and ground state.", "Without spin–orbit coupling, a narrow gap in r²SCAN+rVV10 of a compound of Sb, Te, Hg or Tl can be too wide as well as too narrow.", "With spin–orbit coupling a gap in r²SCAN+rVV10 is usually too narrow, so it needn't be nearer the real one than the gap without."], "values": {"trapping_energy_eV": 0.0}, "structure": {"cell": {"a": 6.104}, "sites": [["Ga", "4a", 0, 0, 0], ["Sb", "4c", 0.25, 0.25, 0.25]], "relaxed_in": "r²SCAN+rVV10", "starting_structure": "a calculated one from the Materials Project"}, "ground_state": {"method": "r²SCAN+rVV10", "program": "our DFT code", "energy_above_hull_meV_per_atom": 0, "magnetic_order": "none"}, "notes_on_the_results": {"notes": ["The supercell has 54 atoms, and its images lie 12.9 Å apart. In that cell, at one mean-value k-point, away from Γ, VASP relaxed one starting distortion with PBEsol, in which it never bound the electron, and then that one with r²SCAN+rVV10. In r²SCAN+rVV10, at that k-point, the undistorted cell's lowest empty orbital is 57% on Ga and 43% on Sb, counting only what lies within spheres about the atoms, which would miss much of it if it is s-like.", "No self-trapped electron was found. From the likeliest starting structure it spread too far to count as localised in both functionals, even when the forces that it exerts on the atoms were artificially increased. So the trapping energy is given as 0. A large polaron, wider than the cell, isn't ruled out."]}, "run_times": {"this_property": ["Our DFT code, r²SCAN single point, 2 runs (2 atoms): 3 s (6×6×6 k-mesh) and 4 s (9×9×9 k-mesh) on 4 vCPUs (AMD EPYC).", "Our DFT code, r²SCAN single point with band energies, 2 runs (2 atoms, 7×7×7 k-mesh): 3 s (bands at 9 k-points) and 5 s (bands at 83 k-points) on 4 vCPUs (AMD EPYC).", "Our DFT code, r²SCAN DFPT Γ-point phonons, permittivity and Born charges with their ground state (2 atoms, 9×9×9 k-mesh, 9×9×9 k-mesh for the density and further k-points of its own for the field's response): 13 s on 4 vCPUs (AMD EPYC)."]}}